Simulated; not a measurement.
{"material": "amorphous Si₇₆H₂₄ at 2.240 g/cm³", "nominal_atomic_percent": {"H": 24.0, "Si": 76.0}, "how_its_cells_were_made": "Learned potentials (NEPs) cooled 6 melts of about 118 atoms (starting temperature 1800 to 2100 K) at 4.1 to 70 K/ps, at the stated density. Of several coolings of each, the amorphous one of lowest energy was annealed by the learned potential PET-MAD. The amorphous ones were 6 from NEP89. VASP, in r²SCAN+rVV10 without spin, then relaxed each glass's atoms at 0 K. Springs hindered gas molecules from forming while it was hot. The density is an input. So fast a quench leaves far more dangling bonds than a real film has, and the composition may really crystallise or unmix.", "cell": "Number 6 of 6. One cell's values scatter about the glass's.", "atoms_in_the_cell": {"H": 28, "Si": 90}, "structure": {"method": "A learned potential's quench, last relaxed in r²SCAN+rVV10 by our DFT code.", "cubic_cell_side_angstrom": 12.374, "positions_angstrom": {"H": [[9.17, 9.51, 0.22], [12.24, 2.91, 0.94], [12.1, 8.45, 11.67], [10.88, 7.87, 4.3], [11.1, 4.82, 11.69], [11.54, 11.9, 4.67], [11.11, 0.49, 11.4], [5.82, 1.78, 1.24], [8.94, 3.58, 10.78], [3.69, 4.63, 0.86], [10.69, 2.04, 9.84], [5.91, 9.34, 0.22], [10.54, 5.36, 3.6], [9.36, 11.34, 1.44], [11.11, 9.67, 0.86], [9.57, 11.62, 3.59], [9.5, 1.5, 11.73], [0.94, 1.34, 2.34], [0.5, 3.52, 11.06], [12.27, 11.58, 1.72], [3.57, 2.39, 1.3], [9.04, 6.78, 2.05], [10.76, 1.65, 1.4], [1.53, 11.3, 3.04], [9.43, 8.39, 2.72], [3.75, 7.62, 1.66], [11.04, 9.99, 3.13], [11.6, 7.08, 1.04]], "Si": [[11.64, 4.67, 8.59], [1.65, 1.52, 8.66], [0.19, 7.41, 10.72], [7.95, 4.88, 8.11], [1.58, 12.09, 10.17], [10.12, 8.76, 8.21], [7.88, 7.36, 5.53], [7.9, 4.59, 10.37], [0.98, 4.06, 4.32], [0.36, 7.56, 1.89], [1.56, 10.37, 8.5], [10.27, 10.47, 9.85], [6.75, 2.68, 0.48], [5.08, 6.05, 9.14], [8.54, 10.02, 11.34], [7.48, 8.31, 10.22], [5.41, 9.74, 4.71], [1.54, 5.84, 2.89], [11.21, 5.84, 6.63], [3.05, 5.03, 9.63], [8.86, 6.53, 11.09], [3.19, 9.26, 4.58], [5.91, 4.38, 11.54], [4.81, 3.21, 3.99], [4.1, 3.29, 10.7], [2.27, 5.11, 0.83], [10.44, 11.78, 7.93], [4.39, 3.23, 6.32], [1.0, 3.29, 0.07], [3.37, 9.13, 9.15], [11.89, 11.63, 11.06], [5.11, 1.64, 9.37], [8.45, 5.95, 0.97], [8.59, 2.75, 7.65], [7.11, 3.59, 4.04], [5.65, 8.21, 11.63], [6.55, 5.55, 5.19], [2.59, 6.48, 6.56], [7.63, 12.22, 5.77], [6.19, 8.6, 6.56], [8.05, 1.37, 11.45], [5.16, 12.11, 10.7], [12.08, 1.02, 7.43], [6.2, 6.29, 0.4], [1.07, 1.8, 3.75], [7.11, 11.69, 11.95], [7.21, 9.7, 8.34], [1.43, 3.86, 8.49], [5.07, 7.1, 2.14], [9.02, 10.68, 4.75], [2.9, 6.97, 4.37], [9.65, 1.95, 2.34], [12.29, 10.55, 0.64], [6.32, 9.02, 2.72], [8.36, 8.72, 3.69], [5.8, 4.84, 7.29], [11.81, 0.92, 5.11], [2.18, 10.88, 6.17], [9.21, 6.74, 7.32], [10.65, 10.11, 6.37], [10.98, 5.78, 10.54], [6.38, 11.17, 1.74], [4.68, 5.64, 3.84], [8.09, 11.89, 8.02], [3.65, 1.36, 7.47], [3.32, 8.42, 11.39], [2.96, 2.09, 12.35], [5.14, 10.58, 8.98], [4.17, 0.94, 3.65], [8.49, 12.2, 2.3], [3.23, 12.2, 11.95], [5.49, 11.99, 5.04], [7.41, 1.46, 9.17], [0.05, 8.55, 8.72], [2.21, 6.42, 11.3], [4.29, 7.61, 7.65], [4.12, 11.88, 1.79], [2.62, 10.36, 2.65], [10.73, 2.57, 8.45], [11.81, 8.81, 3.59], [8.14, 2.09, 5.49], [1.81, 9.15, 0.83], [2.25, 4.21, 6.33], [10.17, 2.37, 4.55], [0.54, 7.44, 6.78], [4.36, 11.61, 7.05], [0.37, 9.43, 5.58], [8.2, 3.74, 1.92], [2.49, 0.78, 5.24], [11.09, 4.52, 4.71]]}}, "density": {"method": "It's an input.", "g_per_cm3": 2.24}, "pressure": {"method": "The static pressure at that density, in r²SCAN+rVV10 by our DFT code.", "known_error": "It was within 1.5 GPa of VASP's in 19 films. It depends on the quench, and isn't a prediction of a deposited film's stress.", "gpa": 4.6}, "thermal_conductivity": {"method": "Calculated by the harmonic theory of Allen and Feldman, in r²SCAN+rVV10 without spin, by our plane-wave PAW DFT code. That relaxed the cell's atoms again at its volume, to 0.003 eV/Å, and found its force constants by perturbation theory, at 500 eV and the k-point (¼, ¼, ¼). They were interpolated to 4×4×4 wavevectors. The long-ranged forces of the Born charges are left out in this cell, where the filled and empty levels at that k-point, which may be a defect's, lie within 0.5 eV, and the levels there are smeared by 0.05 eV. A mode's diffusivity sums its couplings to the others by the heat flux, and we gave that sum's delta function a Gaussian's standard deviation of 1.2 meV, which is four spacings of the lower half of the modes. The modes have Bose–Einstein statistics, and the structure is frozen at every temperature. Anharmonicity, the long free paths of sound waves, any electrons' heat and a film's interfaces are left out.", "known_error": "It failed its check, and can read far too low. For 17 films of silicon nitride, silicon and carbon at room temperature, it gave a median 0.7 of the measured value, and 0.4 to 1.0 for eight in ten. It told them apart no better than one constant does. Hydrogenated silicon came out at a third of the measured value, and a bulk diamond-like carbon at under a tenth. Three carbon films read 0.8 to 1.5 at room temperature, and 0.4 to 0.9 at 100 K.", "at_300_k_w_per_m_k": 0.577, "along_x_y_and_z_at_300_k_w_per_m_k": [0.53, 0.648, 0.553], "by_temperature_w_per_m_k": {"100 K": 0.354, "150 K": 0.454, "200 K": 0.514, "250 K": 0.552, "300 K": 0.577, "400 K": 0.605, "500 K": 0.62, "600 K": 0.629}}, "run_times": ["r²SCAN+rVV10 relaxation, perturbation theory and Allen–Feldman sums in our DFT code (118 atoms): 1,406 s on 16 vCPUs (AMD EPYC)."]}